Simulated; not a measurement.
{"formula": "NiPdPt2", "space_group": "P4/mmm", "property": "magnetic ground state among collinear orders", "method": {"name": "r²SCAN", "program": "dft", "known_error": "On metals of V to Ni other than oxides and halides in our tests, it told rightly whether a magnet has a net moment or is an antiferromagnet in 82 of 96, made strong magnets' net moments 14% too large on average, and gave moments to 13 of 22 that have no magnetic order. Its competing phases and elements may have used any of our builds. Put on one zero, their energies agreed within 0.13 meV per atom in nine of ten, but about one magnetic run in fifty ended in another state."}, "notes": ["The moments are spins alone, and a site's is that within a sphere whose radius is about 0.4 of its atom's shortest bond.", "The values with spin–orbit coupling rest on a further run, with no atom moved and the spins started along c. All the others leave it out.", "Moments that are too large can reverse the polarisation's sign, as they do in iron.", "In our tests r²SCAN made most magnetic metals' net moments too large, a few by over half. A weak moment can be several times too large, and even a large one may not be real."], "caution": "Some of these results are doubtful; see the notes after them.", "structure": {"cell": {"a": 3.853, "c": 3.817}, "sites": [["Ni", "1a", 0, 0, 0], ["Pd", "1c", 0.5, 0.5, 0], ["Pt", "2e", 0, 0.5, 0.5]], "relaxed_in": "r²SCAN", "starting_structure": "a calculated one from the Alexandria database"}, "values": {"magnetic_order": "ferromagnetic", "kind_of_order_is_decided_in_this_method": true, "net_moment_μB_per_formula_unit": 1.72, "magnetisation_T": 0.35, "site_moments_μB": {"Ni": 0.97, "Pd": 0.23, "Pt": 0.31}, "spin_polarisation_at_fermi_level_percent": -39, "with_spin_orbit": {"sizes_of_spin_moments_μB": {"Ni": 0.93, "Pd": 0.2, "Pt": 0.29}, "net_spin_moment_μB_per_formula_unit": 1.61}, "without_it_on_the_same_k_points": {"sizes_of_spin_moments_μB": {"Ni": 0.97, "Pd": 0.24, "Pt": 0.31}, "net_spin_moment_μB_per_formula_unit": 1.73}, "list_of_orders": [{"order": "parallel spins", "energy_meV_per_magnetic_atom": 0}, {"order": "spins opposed in all of the Ni–Ni pairs at 3.80 Å and none at 3.86 Å", "energy_meV_per_magnetic_atom": 17.9}, {"order": "spins opposed in all of the Ni–Ni pairs at 3.80 Å and all at 3.86 Å", "energy_meV_per_magnetic_atom": 19.6}, {"order": "spins opposed in half of the Ni–Ni pairs at 3.80 Å and none at 3.86 Å", "energy_meV_per_magnetic_atom": 23}]}, "ground_state": {"method": "r²SCAN", "program": "dft", "energy_above_hull_meV_per_atom": 63}, "notes_on_the_results": {"notes": ["By their coarse meshes of k-points, the list's energies can be several meV off.", "The polarisation is averaged over about 0.1 eV, and is negative since it favours the minority spin.", "The crystal lies 63 meV per atom above another structure of this formula, one from Alexandria in space group P4/mmm too but with its atoms arranged differently.", "This is the lowest state found from eight collinear starts. The list's distances and energies, per Ni, are from rougher runs with fewer k-points, on the structure relaxed from parallel spins. With the two compared states relaxed and with the full k-points, the best other state lies 18.6 meV per Ni higher. The list leaves out further states, from +24 up."]}}